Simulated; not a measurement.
{"formula": "K3Ac3PaS8", "space_group": "R-3m", "property": "band gap", "method": {"name": "HSE06, without phonons or spin–orbit coupling", "program": "dft", "known_error": "We have no test on such magnets, and in our tests on four magnetic dioxides of actinides HSE06 missed the measured gap by 0.3 eV on average."}, "notes": ["Spin–orbit coupling, which is left out, splits a partly filled f shell, and may change this gap markedly.", "The remaining notes are on the crystal's structure and ground state.", "Few compounds of Pa have been made, so a missing competing phase is likelier than usual.", "A partly filled 5f shell has several states in r²SCAN, and a calculation can end in one that is up to 0.1 eV per atom above the lowest, with another gap and another ranking of the magnetic orders.", "r²SCAN puts the filled 5f levels of protactinium too high and the empty ones too low, so the real gap may be much wider than r²SCAN's.", "r²SCAN+rVV10 can choose the wrong magnetic order, or give one to a crystal that really has none."], "caution": "The crystal's structure or ground state is in some doubt; see the notes after the results.", "structure": {"cell": {"a": 8.699, "c": 21.904}, "sites": [["K", "9d", 0.5, 0, 0.5], ["Ac", "9e", 0.5, 0, 0], ["Pa", "3a", 0, 0, 0], ["S", "6c", 0, 0, 0.2605], ["S", "18h", 0.1546, 0.8454, 0.068]], "relaxed_in": "r²SCAN+rVV10", "starting_structure": "a calculated one from the Alexandria database"}, "values": {"band_gap_eV": 2.0, "gap_type": "direct", "valence_top_at": "Γ", "conduction_bottom_at": "Γ", "least_direct_gap_eV": 2.0, "band_gap_with_spin_orbit_eV": null}, "ground_state": {"method": "r²SCAN+rVV10", "program": "dft", "energy_above_hull_meV_per_atom": 50, "band_gap_eV": 0.71, "band_gap_with_spin_orbit_eV": 0.58, "magnetic_order": "ferromagnetic", "kind_of_order_is_decided_in_this_method": false}, "notes_on_the_results": {"notes": ["Both edges belong to the majority spin.", "HSE06 with spin–orbit coupling isn't set up here for magnets. The change that the coupling makes in r²SCAN+rVV10 would leave a gap of 1.87 eV, but what it does to this partly filled shell there needn't hold in HSE06.", "The remaining notes are on the crystal's structure and ground state.", "The ground state's moments on protactinium are the spins alone, without the orbital moments that spin–orbit coupling brings. The real moments on protactinium, and their order, may be quite different, or they may vanish.", "The magnetic order is undecided, since the lowest states are too close to rank with confidence. The spins lie 8.7 Å or more apart and hardly couple, so they would be paramagnetic at all but the lowest temperatures.", "The gap depends on the order: in r²SCAN+rVV10 and on the same k-points, another state, with opposed spins and no net moment, has a gap that is 0.06 eV wider."]}, "run_times": {"this_property": ["HSE06 single point with band energies, 2 runs (15 atoms, 16 k-points, bands at 2 k-points, spin-polarised): 3.6 to 4.2 min each on 32 vCPUs (Intel Xeon).", "PBEsol+U single point, 2 runs (15 atoms, 9 k-points, spin-polarised): 27 to 33 s each on 4 vCPUs (Intel Xeon).", "PBEsol+U search for the lowest filling of the orbitals (15 atoms, 9 k-points, spin-polarised, light settings): 42 s on 4 vCPUs (Intel Xeon).", "Together these used 4.3 vCPU-hours."]}}